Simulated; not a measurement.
{"formula": "LaNiAg", "space_group": "Cmcm", "property": "electron–phonon coupling and superconductivity", "method": {"name": "Harmonic phonons and their coupling to the electrons by linear response in r²SCAN, without spin–orbit coupling, and then the isotropic Eliashberg equations, with an assumed μ* of 0.13, the conventional value (arXiv:cond-mat/9604124), which we take at the phonons' root mean square energy", "program": "dft", "known_error": "In our tests on 39 superconductors it gave 0.3 to 5.5 times the measured transition temperature, and typically 1.3 times, on 20 its λ was typically 1.5 times the value inferred from experiment, and a few metals that hardly superconduct, or don't, got transitions of up to 12 K."}, "notes": ["The mesh of phonons stands for a supercell 12 Å wide. The electrons' smearing of 0.4 eV, with which the phonons were calculated, can hide a weak charge-density wave. For the sums over the Fermi surface, the phonons and their coupling were interpolated onto a much denser mesh.", "Spin fluctuations are left out, and if they are strong here they would lower the transition, or remove it.", "In our test, V and two compounds of Ni got three to five times their measured transitions, and other crystals that are rich in V, Cr or Ni may too.", "Our own script gets the gap at 0 K, which is Δ and not 2Δ, from the isotropic transition by Mitrović's fit, the coherence length from that gap, and the penetration depth from λ and the plasma energy, as means over directions for a crystal without defects."], "caution": "Some of these results are doubtful; see the notes after them.", "structure": {"cell": {"a": 3.832, "b": 17.043, "c": 3.904}, "sites": [["La", "4c", 0, 0.1019, 0.25], ["Ni", "4c", 0, 0.4582, 0.25], ["Ag", "4c", 0, 0.2898, 0.25]], "relaxed_in": "r²SCAN", "starting_structure": "a calculated one from the Alexandria database"}, "values": {"electron_phonon_coupling_lambda": 0.52, "lambda_by_the_element_that_moves": {"La": 0.17, "Ni": 0.16, "Ag": 0.18}, "three_lowest_branches_share_of_lambda_percent": 24, "most_strongly_coupled_share_of_the_zone_that_gives_half_of_lambda_percent": 46, "superconducting_temperature_K": 0.89, "superconducting_temperature_at_other_mu_star_K": {"0.10": 1.5, "0.16": 0.48}, "superconducting_temperature_anisotropic_K": 0.94, "superconducting_temperature_by_mcmillans_formula_K": 1.0, "superconducting_temperature_by_allen_and_dynes_formula_K": 1.0, "superconducting_gap_meV": 0.14, "london_penetration_depth_nm": 62, "coherence_length_nm": 420, "sommerfeld_coefficient_with_phonon_enhancement_mJ_per_K2_per_mol_of_formula_units": 7.9, "states_of_both_spins_at_fermi_level_per_eV_per_atom": 0.73, "plasma_energy_eV": 3.9, "root_mean_square_fermi_speed_1e6_m_per_s": 0.42, "coupling_weighted_logarithmic_mean_phonon_energy_meV": 10, "coupling_weighted_root_mean_square_phonon_energy_meV": 12, "lambda_times_mean_square_phonon_energy_meV2": 77, "phonon_energy_below_which_half_of_lambda_lies_meV": 11, "highest_phonon_energy_meV": 23}, "ground_state": {"method": "r²SCAN", "program": "dft", "energy_above_hull_meV_per_atom": 19, "magnetic_order": "none"}, "notes_on_the_results": {"notes": ["The anisotropic transition temperature is from equations that let the gap vary over the Fermi surface, and follow the density of states away from the Fermi level. At a quarter of that temperature, the middle 90% of the states at the Fermi level have gaps of 0.119 to 0.159 meV, a spread of 29% of their mean. With a transition under 1 K, that spread is unsure, and isn't among the values.", "With an eighth of the points on the mesh for the Fermi surface, λ comes out within 1%, and the transition within 0.1 K. The full mesh's density of states is within 3% of the converged one. The phonons' own mesh wasn't refined. The phonons were calculated directly at none of the wavevectors that would double the primitive cell, so an instability there could be missed."]}, "run_times": {"this_property": ["r²SCAN single point, 2 runs (6 atoms): 7 s (72 k-points) and 21 s (720 k-points) on 4 vCPUs (Intel Xeon).", "r²SCAN relaxation (6 atoms, 320 k-points, 4 steps): 24 s on 4 vCPUs (Intel Xeon).", "r²SCAN DFPT electron–phonon coupling with its ground state, Boltzmann resistivity and Eliashberg equations (6 atoms, 405 k-points, 15-point q-mesh, 7,680-point fine k- and q-mesh): 14 min on 60 vCPUs (Intel Xeon).", "Together these used 14 vCPU-hours."]}}